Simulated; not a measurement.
{"formula": "CuInGeS4", "space_group": "I-4", "property": "band gap under pressure", "method": {"name": "r²SCAN, from cells of slightly less and more volume with the shape and atoms relaxed, at 0 K", "program": "dft", "known_error": "In our tests of r²SCAN on nine mostly stiff crystals without moments, the gap's dE/d ln V was on average 1.0 eV from the measured one and its dE/dP 7 meV per GPa, though a soft crystal's error per GPa can be many times that."}, "notes": ["The remaining notes are on the crystal's structure and ground state.", "r²SCAN puts Cu's and Ag's filled d levels too high, so such a compound's gap is typically 0.6 to 1.1 eV too narrow, and can close."], "structure": {"cell": {"a": 5.573, "c": 10.092}, "sites": [["Cu", "2a", 0, 0, 0], ["In", "2b", 0, 0, 0.5], ["Ge", "2c", 0, 0.5, 0.25], ["S", "8g", 0.2264, 0.2444, 0.1342]], "relaxed_in": "r²SCAN", "starting_structure": "a calculated one from the Materials Project"}, "values": {"gap_slope_with_pressure_meV_per_GPa": 60.6, "gap_slope_with_log_volume_eV": -2.62, "least_direct_gap_slope_with_log_volume_eV": -2.62, "hydrostatic_bulk_modulus_GPa": 43.3}, "ground_state": {"method": "r²SCAN", "program": "dft", "energy_above_hull_meV_per_atom": 0, "band_gap_eV": 1.56, "magnetic_order": "none"}, "notes_on_the_results": {"notes": ["With 2% less and more volume (steps of 0.02 in ln V), and the shape and atoms relaxed, the pressure changes by +0.90 and −0.83 GPa, which is a bulk modulus of 43.3 GPa. Each 1% of volume changes a by 0.42% and c by 0.17%.", "The r²SCAN gap changes by +50 meV when squeezed and by −55 meV when stretched, so dE/d ln V is −2.62 eV and dE/dP is 60.6 meV per GPa.", "The gap stays direct, so the least direct gap has nearly the same slope."]}, "run_times": {"this_property": ["r²SCAN relaxation in a fixed cell, 5 runs (7 atoms, 245 k-points): from 9 s (2 steps) to 14 s (3 steps) on 16 vCPUs (AMD EPYC), summing to 59 s.", "r²SCAN single point with band energies, 3 runs (7 atoms, 4×4×4 k-mesh): from 8 s (bands at 24 k-points) to 10 s (bands at 44 k-points) on 4 vCPUs (AMD EPYC), summing to 26 s.", "Together these used 17 vCPU-minutes."]}}